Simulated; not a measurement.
{"formula": "LaPd4Pt2", "space_group": "I4/mmm", "property": "orbital make-up of the electronic states", "method": {"name": "r²SCAN, with Löwdin's projections of the states", "program": "our DFT code", "known_error": "In our tests on 61 crystals, our DFT code and VASP agreed within 0.05 eV on a centre and 1 point on a share nine times in ten, but another choice of orbitals often changes a share by 10 to 60% of itself, and typically moves a centre by 0.1 eV, or by 0.3 for an early metal's d and 0.7 for a metal's p."}, "notes": ["Our DFT code projects the states on free atoms' orbitals, made orthogonal by Löwdin's method, and our own script averages over energy, so counts and shares are approximate.", "A shell's centre is the mean energy of the middle 80% of its filled states, over all its element's atoms, and its marks are the means around their 10% and 90% points. Its count includes its share of the bonds, so a formally empty shell has one too.", "Energies are from the Fermi level, and states are counted down to −12 eV, or −17 for La 5d. A shell may have gaps between its marks, so its centre is a mean and needn't be a level. Weight in a distant band can pull a mark far out, and the centre too.", "Densities of states are of both spins, and are converged to about 5%, except beside narrow peaks and in dips. Those at the Fermi level are averaged over about 0.1 eV, so beside a steep edge they take in its tail.", "The rest of the states lies in shells that aren't named, such as most elements' outer s, or in no orbital, as between the atoms. Most metals' empty p shells aren't projected on, so their neighbours' counts and shares take in part of that weight.", "The d shell of La is wide enough to take in part of the neighbours' states, so its weight in the filled states and at the Fermi level can be too high.", "The f shell of La is empty in the free atom, so its count is mixed in from other states, and its weight in the filled states and at the Fermi level depends much on the projection.", "These states are calculated without spin–orbit coupling, which would split Pt 5d."], "values": {"filled_shells": {"La 5d": {"electrons_per_atom": 2.0, "centre_eV": -3.12, "lower_mark_eV": -5.1, "upper_mark_eV": -0.9}, "La 4f": {"electrons_per_atom": 0.2, "centre_eV": -2.33, "lower_mark_eV": -4.2, "upper_mark_eV": -0.8}, "Pd 4d": {"electrons_per_atom": 9.3, "centre_eV": -2.67, "lower_mark_eV": -4.6, "upper_mark_eV": -0.8}, "Pt 5d": {"electrons_per_atom": 9.0, "centre_eV": -3.02, "lower_mark_eV": -5.1, "upper_mark_eV": -0.7}}, "states_at_the_fermi_level_per_eV_per_atom": 0.67, "mean_states_per_eV_per_atom_in_ranges_from_the_fermi_level": {"−1.5 to 0 eV": 1.38, "−0.3 to 0 eV": 0.8, "0 to 0.3 eV": 0.49, "0 to 1.5 eV": 0.41}, "shares_at_the_fermi_level_percent": {"Pt 5d": 43, "Pd 4d": 39, "La 5d": 4, "the rest": 14}, "states_at_the_fermi_level_per_eV_per_atom_of_its_element": {"La 5d": 0.21, "La 4f": 0.018, "Pd 4d": 0.45, "Pt 5d": 1.0}}, "structure": {"cell": {"a": 6.76, "c": 5.364}, "sites": [["La", "2a", 0, 0, 0], ["Pd", "8h", 0.2953, 0.2953, 0], ["Pt", "4d", 0, 0.5, 0.25]], "relaxed_in": "r²SCAN", "starting_structure": "a calculated one from the Alexandria database"}, "ground_state": {"method": "r²SCAN", "program": "our DFT code", "energy_above_hull_meV_per_atom": 28, "magnetic_order": "none"}, "notes_on_the_results": {"notes": ["Within 1.5 eV of the Fermi level the density of states, per eV and atom and averaged over about 0.1 eV, is highest (1.83) at −0.95 eV. Within 1.5 eV of the Fermi level it is lowest (0.30) at +1.10 eV."]}, "run_times": {"this_property": ["Our DFT code, r²SCAN single point with density of states (7 atoms, 9×9×9 k-mesh, 16×16×16 k-mesh for the density of states): 18 s on 16 vCPUs (AMD EPYC)."]}}